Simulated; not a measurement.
{"material": "amorphous Hf₀.₇Al₀.₃O₁.₁₃N₀.₄₈ on monolayer MoTe₂", "family": "amorphous insulators on monolayer channels", "design": {"channel": "MoTe2", "host": "Hf", "guest": "Al", "share": 0.3, "nitrogen": 0.3}, "what": "one cell of amorphous Hf₀.₇Al₀.₃O₁.₁₃N₀.₄₈", "formula": "Al12Hf29N20O46", "method": "Quenched from the melt with the learned potential PET-MAD, which also gave the vibrations, and relaxed with its cell in r²SCAN (our DFT code). The gap with vibrations is from one snapshot, so its difference from the gap at rest is noisy. A gap is at Γ. It passes over one filled level for every 20 anions, and up to as many empty ones that are spread over fewer than ten atoms. The optical permittivity is from r²SCAN in VASP.", "check_against_measurements": {"summary": "This method failed its check, against 20 barriers for holes by photoemission on MoS₂ and WS₂ of one or more layers. A change of insulator was 1.31 eV off (root mean square), where 0.5 was allowed and predicting no change gives 1.28. The values were 1.0 eV off, and the worst, one each of TiO₂ and ZnO, 2.5 eV. Three changes of channel on silica were 0.95 eV off, against 0.57. Six conduction edges by internal photoemission were from 0.4 eV too low to 1.4 eV too high. These figures are from before hydrogen was tethered to the anions in the melt. The channel's gap, which the barrier for electrons subtracts, is unchecked, as are the density, the permittivity and the bonds.", "properties": {}}, "caveats": ["By our own rule, a cell is partly crystallised if its cations' strongest Bragg peak is over half a perfect crystal's. Glassy ones have 0.15 to 0.4 of it, and some lie between.", "The hybrid's gaps of these glasses can miss those of real films by about 2 eV either way. Silica's is 9.9 eV against a measured 8.9 (Afanas'ev and Stesmans, 2000)."], "quench_ps": 13.8, "partly_crystallised": false, "density_g_cm3": 7.731, "optical_permittivity_zz": 4.463, "gap_ev": {"r2scan": 3.57, "hse06": 4.393, "dielectric_dependent_pbe0": 4.925, "dielectric_dependent_pbe0_with_vibrations": 4.684}, "cations": {"Al": {"anions_around": 4.417, "median_bond_angstrom": 1.835}, "Hf": {"anions_around": 6.034, "median_bond_angstrom": 2.133}}, "largest_force_left_ev_angstrom": 0.037, "structure_from_learned_potential": {"lattice_angstrom": [[11.173, 0.0, 0.0], [0.0, 11.173, 0.0], [0.0, 0.0, 11.173]], "sites_fractional": [["O", 0.2076, 0.3235, 0.6071], ["Hf", 0.1053, 0.9442, 0.9159], ["O", 0.5041, 0.477, 0.8137], ["N", 0.8866, 0.7178, 0.0696], ["N", 0.4232, 0.0675, 0.6962], ["O", 0.2374, 0.7007, 0.8416], ["Al", 0.6441, 0.3738, 0.5714], ["Hf", 0.4149, 0.5004, 0.4426], ["Hf", 0.8429, 0.8826, 0.1154], ["Al", 0.636, 0.547, 0.7711], ["Al", 0.2266, 0.3417, 0.7605], ["Al", 0.6998, 0.1858, 0.4512], ["Hf", 0.2207, 0.5017, 0.1918], ["N", 0.2199, 0.9383, 0.284], ["O", 0.7145, 0.0568, 0.0739], ["O", 0.6222, 0.2721, 0.1911], ["Hf", 0.7815, 0.0527, 0.8924], ["O", 0.2667, 0.1517, 0.1852], ["O", 0.6438, 0.8249, 0.4084], ["Hf", 0.2849, 0.7097, 0.02], ["O", 0.5666, 0.4503, 0.0476], ["O", 0.8044, 0.6182, 0.4758], ["Hf", 0.1108, 0.5611, 0.8526], ["Al", 0.5821, 0.605, 0.0183], ["O", 0.316, 0.6561, 0.1906], ["O", 0.3458, 0.2632, 0.8196], ["N", 0.4048, 0.8906, 0.4748], ["O", 0.6211, 0.6285, 0.1695], ["N", 0.7226, 0.0697, 0.3309], ["Hf", 0.9506, 0.5512, 0.0789], ["Hf", 0.5031, 0.7579, 0.5467], ["Hf", 0.4193, 0.3805, 0.9494], ["O", 0.0101, 0.4715, 0.4671], ["Hf", 0.4162, 0.1011, 0.8803], ["O", 0.1984, 0.8602, 0.0483], ["N", 0.4637, 0.9449, 0.9837], ["N", 0.493, 0.6577, 0.3891], ["N", 0.4844, 0.3777, 0.5589], ["Hf", 0.3974, 0.2138, 0.5539], ["O", 0.9499, 0.8351, 0.5038], ["O", 0.846, 0.1473, 0.5143], ["N", 0.7274, 0.8664, 0.9115], ["Hf", 0.5432, 0.8327, 0.8616], ["Hf", 0.1691, 0.6173, 0.5077], ["O", 0.4787, 0.4173, 0.2905], ["O", 0.8577, 0.2244, 0.8479], ["Hf", 0.5508, 0.9847, 0.3656], ["N", 0.0493, 0.2422, 0.3925], ["Al", 0.0623, 0.3271, 0.5401], ["O", 0.6077, 0.0881, 0.8442], ["O", 0.8036, 0.0454, 0.7147], ["Al", 0.0669, 0.8685, 0.3619], ["O", 0.2446, 0.4988, 0.3796], ["O", 0.9426, 0.9922, 0.9835], ["Hf", 0.3268, 0.7915, 0.329], ["N", 0.0649, 0.6054, 0.6649], ["O", 0.0988, 0.3623, 0.8467], ["O", 0.1809, 0.7988, 0.5696], ["O", 0.7187, 0.3472, 0.4248], ["N", 0.9385, 0.3402, 0.6546], ["N", 0.5498, 0.1207, 0.4919], ["Hf", 0.7855, 0.7819, 0.5354], ["N", 0.3227, 0.3888, 0.1029], ["N", 0.4614, 0.6884, 0.946], ["O", 0.8216, 0.4664, 0.1976], ["O", 0.7225, 0.474, 0.666], ["O", 0.0478, 0.4427, 0.2058], ["Hf", 0.9167, 0.0893, 0.363], ["Hf", 0.9342, 0.3728, 0.3178], ["Hf", 0.6399, 0.4476, 0.2186], ["Hf", 0.199, 0.1204, 0.3607], ["N", 0.1385, 0.5881, 0.0381], ["O", 0.6357, 0.8811, 0.6269], ["Al", 0.8418, 0.2015, 0.6721], ["Hf", 0.6087, 0.056, 0.6628], ["O", 0.0156, 0.7831, 0.8587], ["Al", 0.5824, 0.7459, 0.2698], ["O", 0.2799, 0.4812, 0.8203], ["Al", 0.7278, 0.1594, 0.1942], ["O", 0.0621, 0.0121, 0.4308], ["N", 0.3422, 0.6173, 0.5778], ["O", 0.694, 0.6072, 0.9044], ["Al", 0.9434, 0.3565, 0.8246], ["Hf", 0.0311, 0.7937, 0.673], ["O", 0.35, 0.2335, 0.3773], ["Hf", 0.4228, 0.2585, 0.2021], ["O", 0.2478, 0.0554, 0.9494], ["N", 0.9283, 0.5118, 0.9004], ["O", 0.9433, 0.9189, 0.2615], ["O", 0.2564, 0.0904, 0.5296], ["O", 0.1329, 0.9479, 0.739], ["O", 0.6859, 0.2347, 0.6393], ["O", 0.8748, 0.218, 0.2289], ["Hf", 0.8942, 0.5341, 0.6087], ["O", 0.5651, 0.6687, 0.7038], ["O", 0.4923, 0.074, 0.2058], ["O", 0.4077, 0.8209, 0.7241], ["Hf", 0.3171, 0.9882, 0.1312], ["Hf", 0.2959, 0.9403, 0.6241], ["Al", 0.5723, 0.9591, 0.1092], ["N", 0.457, 0.859, 0.2229], ["N", 0.848, 0.713, 0.6929], ["O", 0.4655, 0.2192, 0.0123], ["Hf", 0.8378, 0.7214, 0.8819], ["O", 0.1352, 0.7218, 0.36], ["O", 0.6767, 0.8569, 0.1794], ["Hf", 0.3846, 0.6225, 0.7582]]}, "structure_after_r2scan": {"lattice_angstrom": [[11.126, -0.062, -0.054], [-0.062, 11.34, 0.026], [-0.054, 0.026, 11.094]], "sites_fractional": [["O", 0.2068, 0.3239, 0.6045], ["Hf", 0.1034, 0.9502, 0.9149], ["O", 0.5059, 0.4803, 0.8154], ["N", 0.8877, 0.719, 0.0686], ["N", 0.4268, 0.0619, 0.6989], ["O", 0.2357, 0.6934, 0.8394], ["Al", 0.6461, 0.3726, 0.5733], ["Hf", 0.4136, 0.5002, 0.4425], ["Hf", 0.8416, 0.8813, 0.1155], ["Al", 0.6377, 0.5493, 0.7704], ["Al", 0.2284, 0.3393, 0.7585], ["Al", 0.7005, 0.1867, 0.4545], ["Hf", 0.221, 0.5014, 0.1884], ["N", 0.2185, 0.9395, 0.2833], ["O", 0.7111, 0.0561, 0.0766], ["O", 0.6213, 0.2737, 0.1926], ["Hf", 0.7823, 0.0578, 0.8976], ["O", 0.2677, 0.1509, 0.1868], ["O", 0.6417, 0.8226, 0.4089], ["Hf", 0.2819, 0.7126, 0.0175], ["O", 0.5675, 0.4509, 0.0464], ["O", 0.8048, 0.6181, 0.4742], ["Hf", 0.1129, 0.5515, 0.8511], ["Al", 0.5814, 0.6043, 0.0169], ["O", 0.3118, 0.6579, 0.1886], ["O", 0.351, 0.2617, 0.8108], ["N", 0.4034, 0.8886, 0.4752], ["O", 0.6198, 0.6281, 0.1701], ["N", 0.7215, 0.0715, 0.3337], ["Hf", 0.9499, 0.5525, 0.0772], ["Hf", 0.5035, 0.7579, 0.5455], ["Hf", 0.4198, 0.3791, 0.9476], ["O", 0.007, 0.4675, 0.4654], ["Hf", 0.4198, 0.1023, 0.8809], ["O", 0.1974, 0.8619, 0.0429], ["N", 0.4626, 0.9453, 0.9816], ["N", 0.4899, 0.6575, 0.3878], ["N", 0.4856, 0.3771, 0.5588], ["Hf", 0.4004, 0.2136, 0.5575], ["O", 0.9514, 0.8345, 0.5049], ["O", 0.8478, 0.146, 0.5178], ["N", 0.7271, 0.8688, 0.9131], ["Hf", 0.5402, 0.8325, 0.862], ["Hf", 0.1684, 0.6183, 0.5072], ["O", 0.4785, 0.4193, 0.2906], ["O", 0.8594, 0.224, 0.8505], ["Hf", 0.5519, 0.9847, 0.3659], ["N", 0.049, 0.2402, 0.3913], ["Al", 0.06, 0.3264, 0.539], ["O", 0.6096, 0.0945, 0.8468], ["O", 0.8035, 0.047, 0.7187], ["Al", 0.0664, 0.8711, 0.3611], ["O", 0.2422, 0.5019, 0.3775], ["O", 0.9428, 0.9953, 0.9875], ["Hf", 0.3239, 0.7929, 0.3266], ["N", 0.0644, 0.6049, 0.6643], ["O", 0.101, 0.3582, 0.8456], ["O", 0.1836, 0.7962, 0.5709], ["O", 0.7217, 0.3462, 0.4269], ["N", 0.9375, 0.3402, 0.6551], ["N", 0.5505, 0.1183, 0.4938], ["Hf", 0.7872, 0.7788, 0.5345], ["N", 0.3233, 0.3885, 0.1015], ["N", 0.46, 0.6894, 0.9463], ["O", 0.8217, 0.4668, 0.1966], ["O", 0.7233, 0.4733, 0.6688], ["O", 0.0483, 0.4418, 0.2031], ["Hf", 0.9167, 0.0905, 0.3655], ["Hf", 0.934, 0.3705, 0.314], ["Hf", 0.6397, 0.4485, 0.2174], ["Hf", 0.1993, 0.1208, 0.362], ["N", 0.1374, 0.5883, 0.036], ["O", 0.6375, 0.8814, 0.6279], ["Al", 0.8427, 0.2011, 0.6747], ["Hf", 0.6121, 0.0535, 0.6646], ["O", 0.0118, 0.7952, 0.858], ["Al", 0.5792, 0.745, 0.2684], ["O", 0.2826, 0.4765, 0.8203], ["Al", 0.7238, 0.1597, 0.1955], ["O", 0.0628, 0.0124, 0.431], ["N", 0.3415, 0.6156, 0.5774], ["O", 0.6945, 0.6108, 0.9047], ["Al", 0.944, 0.3549, 0.826], ["Hf", 0.0343, 0.7922, 0.6743], ["O", 0.3509, 0.2345, 0.3794], ["Hf", 0.4226, 0.2597, 0.2031], ["O", 0.2486, 0.0588, 0.9512], ["N", 0.9305, 0.5077, 0.8994], ["O", 0.9401, 0.9193, 0.263], ["O", 0.2594, 0.0902, 0.5315], ["O", 0.1373, 0.9481, 0.7377], ["O", 0.6872, 0.2339, 0.6388], ["O", 0.8719, 0.2175, 0.2282], ["Hf", 0.8936, 0.5322, 0.6077], ["O", 0.5662, 0.6685, 0.7021], ["O", 0.4924, 0.0735, 0.2071], ["O", 0.4075, 0.8171, 0.7233], ["Hf", 0.315, 0.9903, 0.1306], ["Hf", 0.2973, 0.9398, 0.6248], ["Al", 0.57, 0.9569, 0.1102], ["N", 0.455, 0.8598, 0.2205], ["N", 0.8492, 0.7104, 0.6924], ["O", 0.4643, 0.2218, 0.0137], ["Hf", 0.8358, 0.7283, 0.8814], ["O", 0.1329, 0.7254, 0.3599], ["O", 0.6749, 0.8561, 0.1801], ["Hf", 0.386, 0.6196, 0.758]]}, "run_times": ["r²SCAN and HSE06 on the channel in our DFT code, 2 runs (3 to 12 atoms): 17 to 235 s each on 16 vCPUs (AMD EPYC, Intel Xeon).", "melt, quench and vibrations of the glass with PET-MAD, 6 runs (107 atoms): 2,194 to 2,642 s each on 4 vCPUs (AMD EPYC).", "r²SCAN relaxation of the glass in our DFT code, 6 runs (107 atoms): 105 to 337 s each on 16 vCPUs (AMD EPYC, Intel Xeon).", "levels of the glass in our DFT code, once with HSE06 and twice with dielectric-dependent PBE0, 6 runs (107 atoms): 525 to 742 s each on 16 vCPUs (AMD EPYC, Intel Xeon).", "melt and quench of the film with PET-MAD, 16 runs (160 atoms): 1,606 to 3,348 s each on 4 vCPUs (AMD EPYC, Intel Xeon).", "relaxation of the sheet on the film with PET-MAD and D3, 16 runs (196 atoms): 418 to 802 s each on 4 vCPUs (AMD EPYC, Intel Xeon).", "r²SCAN+rVV10 relaxation of the stack in our DFT code, 16 runs (196 atoms): 125 to 817 s each on 16 vCPUs (AMD EPYC, Intel Xeon)."]}